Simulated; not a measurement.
{"formula": "TiSn2Se6", "space_group": "C2/m", "property": "band gap", "method": {"name": "HSE06, without phonons or spin–orbit coupling, but for the values that name the coupling", "program": "dft"}, "notes": ["The change that spin–orbit coupling makes to the gap is from HSE06 made self-consistent with it.", "Coordinates of k are in the reciprocal axes of the conventional cell."], "values": {"band_gap_eV": 0.57, "gap_type": "indirect", "valence_top_at": "zone-boundary point k = (0, 0, 0.5)", "conduction_bottom_at": "zone-boundary point k = (0.5, 0.5, 0)", "least_direct_gap_eV": 1.1, "least_direct_gap_at": "Γ", "band_gap_with_spin_orbit_eV": 0.53, "least_direct_gap_with_spin_orbit_eV": 0.97}, "structure": {"cell": {"a": 16.615, "b": 3.737, "c": 7.603, "beta": 103.9}, "sites": [["Ti", "2a", 0, 0, 0], ["Sn", "4i", 0.3343, 0, 0.6704], ["Se", "4i", 0.1618, 0, 0.0748], ["Se", "4i", 0.1647, 0, 0.5826], ["Se", "4i", 0.4969, 0, 0.2339]], "relaxed_in": "r²SCAN+rVV10", "starting_structure": "a calculated one from the Alexandria database"}, "ground_state": {"method": "r²SCAN+rVV10", "program": "dft", "energy_above_hull_meV_per_atom": 53, "band_gap_eV": 0.19, "band_gap_with_spin_orbit_eV": 0.14, "magnetic_order": "none"}, "notes_on_the_results": {"on_the_method": {"known_error": "In our tests on 27 semiconductors to which it gave under 1 eV, HSE06 missed the measured gap by 0.2 eV on average."}}, "run_times": {"this_property": ["HSE06 single point with band energies, 2 runs (9 atoms): 22 s (25 k-points, bands at 2 k-points) and 44 s (80 k-points, bands at 5 k-points) on 16 vCPUs (AMD EPYC).", "HSE06 single point (9 atoms, 80 k-points): 2.1 min on 16 vCPUs (AMD EPYC).", "HSE06+SOC single point with band energies (9 atoms, 25 k-points, bands at 2 k-points): 2.5 min on 16 vCPUs (AMD EPYC).", "Together these used 91 vCPU-minutes."]}}